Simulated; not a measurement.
{"formula": "B4TeO8", "space_group": "C2/c", "property": "large polarons", "method": {"name": "r²SCAN, by Fröhlich's model and Feynman's solution of it, from the band masses, the Born charges and the vibrations at Γ", "program": "dft", "known_error": "In our tests on six simple semiconductors and halides, the electrons' coupling lay within 20% of the value that follows from measurements in five (listed by Devreese, arXiv:cond-mat/0004497) and was half of it in CuCl (whose measured phonon we took from memory), and holes, edges of d or f bands and compounds of Pb, Bi or Po weren't tested."}, "notes": ["Spin–orbit coupling is left out. Where an edge is made of the levels of Te, other than s levels, it can change that carrier's mass severalfold, and the other values change with the mass.", "Masses are in electron masses, at the polar phonons' energy from each band edge, and α is the Fröhlich coupling. The model leaves out short-range forces, which can trap a carrier whatever its α.", "Here k is in the reciprocal vectors of the cell that is given.", "The remaining notes are on the crystal's structure and ground state.", "The gap in r²SCAN is typically 20 to 30% too narrow, by our tests."], "caution": "Some of these results are doubtful; see the notes after them.", "values": {"electron_frohlich_coupling": null, "electron_polaron_binding_meV": null, "electron_polaron_mass_m_e": null, "hole_frohlich_coupling": 5.99, "hole_polaron_binding_meV": null, "hole_polaron_mass_m_e": null, "mean_longitudinal_polar_phonon_meV": 67}, "structure": {"cell": {"a": 15.735, "b": 4.236, "c": 7.444, "beta": 114.77}, "sites": [["B", "8f", 0.1409, 0.1788, 0.492], ["B", "8f", 0.1958, 0.3037, 0.1996], ["Te", "4e", 0, 0.5466, 0.25], ["O", "8f", 0.0487, 0.2698, 0.4795], ["O", "8f", 0.1315, 0.3076, 0.2986], ["O", "8f", 0.1583, 0.1475, 0.0151], ["O", "8f", 0.2158, 0.3544, 0.6646]], "relaxed_in": "r²SCAN", "starting_structure": "a guess, made by putting other elements into another crystal's structure, and relaxing or resizing it with learned potentials"}, "ground_state": {"method": "r²SCAN", "program": "dft", "energy_above_hull_meV_per_atom": 11, "magnetic_order": "none"}, "notes_on_the_results": {"notes": ["ε∞ is 3.73 and ε₀ is 17.4, and 1/ε∞ − 1/ε₀, as a mean over directions, is 0.199. The longitudinal polar modes that screen most lie between 17 and 162 meV. One mean stands for them only roughly.", "Electrons, at the zone-boundary point k = (0.5, 0.5, −0.5): the conductivity mass is 2.4, and α uses ⟨√m⟩² = 3.9. Summed over the polar modes, α is 6.01, and with a mean phonon of 69 meV the length √(ħ/2mω) is 3.7 Å. The polaron is bound by 466 meV, and its mass is 140. With the band's anisotropy, the coupling is taken to add to the polaron's mass as α = 8.82 would in a round band. By direction and band, the masses run from about 1.2 to 33 or more, so one mass stands for them only roughly. The polaron's binding and mass are unsure, since so strongly coupled a carrier may well trap itself and hop, which a large polaron's model doesn't describe. None of these numbers for the electrons counts as a value, since in r²SCAN another valley at a point near k = (0.49, 0.05, −0.32), or a flat stretch of the band, lies within 0.05 eV of their edge, and the model leaves that out.", "Holes, at the zone-boundary point k = (1, 0, 0): the conductivity mass is 2.4, and α uses ⟨√m⟩² = 3.4. Summed over the polar modes, α is 5.99, and with a mean phonon of 66 meV the length √(ħ/2mω) is 4.1 Å. The polaron is bound by 442 meV, and its mass is 110. With the band's anisotropy, the coupling is taken to add to the polaron's mass as α = 8.56 would in a round band. By direction and band, the masses run from about 0.86 to 10 or more, so one mass stands for them only roughly. The polaron's binding and mass count as no value, since so strongly coupled a carrier may well trap itself and hop, which a large polaron's model doesn't describe."]}, "run_times": {"this_property": ["r²SCAN DFPT Γ-point phonons, permittivity and Born charges with their ground state (26 atoms, 48 k-points, further k-points of its own for the field's response): 67 s on 16 vCPUs (Intel Xeon).", "r²SCAN single point with band energies, 2 runs (26 atoms, 48 k-points): 13 s (bands at 105 k-points) and 19 s (bands at 189 k-points) on 16 vCPUs (Intel Xeon).", "r²SCAN single point with band energies, 3 runs (26 atoms, 48 k-points): from 13 s (bands at 1 k-point) to 17 s (bands at 15 k-points) on 4 vCPUs (Intel Xeon), summing to 46 s.", "Together these used 29 vCPU-minutes."]}}